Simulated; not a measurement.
{"formula": "SrSF", "space_group": "Cmce", "property": "Seebeck coefficient against doping and temperature", "of": {"carriers": "electrons"}, "method": {"name": "Boltzmann equation at a constant relaxation time, on r²SCAN's bands with spin–orbit coupling", "program": "The DFT code and BoltzTraP2 26.3.1", "known_error": "In our only tests with gaps over 1 eV in r²SCAN, on three oxides and TiCoSb, whose gaps reach 2.2 eV, it fell short of all 14 measured coefficients, typically by a third."}, "notes": ["BoltzTraP2 interpolated the bands from 580 k-points that symmetry leaves distinct, and misses further points near the edges by about 2 meV.", "Each mass is that of one parabolic band with as many electrons and the same conductivity or Seebeck coefficient.", "While one sign of carrier conducts, the coefficient depends on how the relaxation time changes with energy, and not on its length. The second set of values has scattering in proportion to the density of states, which in doped crystals missed measurements by more, nearly always falling short, and sometimes had the wrong sign.", "Doping only moves the Fermi level in the static crystal's bands, which is crude at 10²¹ per cm³. Phonon drag and polarons are left out, and whether the crystal can be so doped or so heated isn't calculated.", "The remaining notes are on the crystal's structure and ground state.", "The gap in r²SCAN is typically 20 to 30% too narrow, by our tests."], "caution": "Some of these results are doubtful; see the notes after them.", "values": {"net_doping_per_cm3": [1e+18, 1e+19, 1e+20, 1e+21], "seebeck_coefficient_microvolt_per_K": {"300 K": [-751, -553, -354, -150], "600 K": [-786, -588, -389, -185], "900 K": [-804, -606, -407, -203]}, "seebeck_coefficient_with_scattering_by_density_of_states_microvolt_per_K": {"300 K": [-773, -575, -378, -185], "600 K": [-821, -623, -424, -220], "900 K": [-838, -639, -440, -236]}, "seebeck_coefficient_by_axis_microvolt_per_K": {"a": {"300 K": [-692, -494, -295, -89], "600 K": [-726, -527, -328, -121], "900 K": [-744, -546, -347, -141]}, "b": {"300 K": [-750, -552, -353, -150], "600 K": [-786, -588, -389, -185], "900 K": [-804, -606, -407, -204]}, "c": {"300 K": [-752, -554, -355, -152], "600 K": [-787, -588, -389, -185], "900 K": [-804, -606, -407, -203]}}, "conductivity_over_relaxation_time_1e18_per_ohm_m_s": {"300 K": [0.04, 0.4, 4.0, 40], "600 K": [0.039, 0.39, 3.9, 38], "900 K": [0.038, 0.38, 3.8, 37]}, "conductivity_over_relaxation_time_by_axis_1e18_per_ohm_m_s": {"a": {"300 K": [0.0005, 0.0049, 0.048, 0.35], "600 K": [0.0003, 0.003, 0.029, 0.23], "900 K": [0.00022, 0.0022, 0.021, 0.18]}, "b": {"300 K": [0.06, 0.6, 6.0, 59], "600 K": [0.057, 0.57, 5.7, 57], "900 K": [0.056, 0.56, 5.6, 55]}, "c": {"300 K": [0.061, 0.61, 6.1, 60], "600 K": [0.059, 0.59, 5.9, 59], "900 K": [0.057, 0.57, 5.7, 57]}}, "fermi_level_above_the_conduction_band_bottom_eV": {"300 K": [-0.17, -0.11, -0.05, 0.02], "600 K": [-0.38, -0.26, -0.14, 0.0], "900 K": [-0.59, -0.41, -0.23, -0.03]}, "conductivity_mass_in_electron_masses": {"300 K": [0.7, 0.7, 0.7, 0.71], "600 K": [0.72, 0.72, 0.72, 0.73], "900 K": [0.75, 0.75, 0.75, 0.76]}, "seebeck_mass_in_electron_masses": {"300 K": [7.4, 7.3, 7.2, 6.1], "600 K": [4.8, 4.8, 4.8, 4.2], "900 K": [3.7, 3.7, 3.7, 3.3]}, "highest_power_factor_over_relaxation_time_1e10_W_per_m_K2_s": {"300 K": 94, "600 K": 130, "900 K": 150}, "doping_at_that_power_factor_per_cm3": {"300 K": 7e+20, "600 K": 1e+21, "900 K": 1e+21}, "seebeck_coefficient_at_that_power_factor_microvolt_per_K": {"300 K": -182, "600 K": -185, "900 K": -203}, "gap_of_these_bands_eV": 2.0}, "structure": {"cell": {"a": 13.201, "b": 6.047, "c": 6.042}, "sites": [["Sr", "8d", 0.1489, 0, 0], ["S", "8f", 0, 0.1234, 0.3766], ["F", "8e", 0.25, 0.2573, 0.25]], "relaxed_in": "r²SCAN", "starting_structure": "a calculated one from the Alexandria database"}, "ground_state": {"method": "r²SCAN", "program": "dft", "energy_above_hull_meV_per_atom": 13, "magnetic_order": "none"}, "notes_on_the_results": {"notes": ["The bands have a gap of 2.00 eV, against a gap of 2.00 eV without spin–orbit coupling.", "Within 0.3 eV of their bottom, the conduction bands have minima at a point near k = (0.99, 0.26, 0.25) (4 valleys), at the zone-boundary point k = (0, 0, 0.5) (one valley, 0.04 eV higher) and at the zone-boundary point k = (0.5, 0.5, 0) (2 valleys, 0.04 eV higher). Here k is in the reciprocal axes of the conventional cell. Valleys with a barrier of under 15 meV between them count as one.", "The values without an axis are for grains of all orientations side by side. It can conduct under 5% as well along a as it does at best, so the coefficient there is of little use.", "The highest power factor is sought among the dopings of 10¹⁷ to 10²¹ per cm³ that give the coefficient the carriers' own sign, and leave the Fermi level within 0.5 eV of the gap. At 600 and 900 K it is still rising at one of those limits."]}, "run_times": {"this_property": ["r²SCAN+SOC single point with band energies, 4 runs (12 atoms, 36 k-points): from 15 s (bands at 36 k-points) to 62 s (bands at 258 k-points) on 16 vCPUs (AMD EPYC), summing to 2.7 min.", "BoltzTraP2, band interpolation and Boltzmann transport (12 atoms, 4 bands, 580 irreducible k-points): 11 s on 4 vCPUs (Intel Xeon).", "BoltzTraP2, band interpolation and search for valleys (12 atoms, 4 bands, 580 irreducible k-points): 10 s on 4 vCPUs (Intel Xeon).", "Together these used 45 vCPU-minutes."]}}